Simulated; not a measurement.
{"formula": "Cs2US2Cl2", "space_group": "I4/mmm", "property": "Bader charges", "method": {"name": "r²SCAN+rVV10, with Bader's analysis of the density", "program": "our DFT code", "known_error": "In our tests on over 100 crystals, our DFT code's and VASP's mean charges of an element differed by 0.01 e in the median, and by about 0.3 e at most, in perchlorates, where our DFT code's match a calculation with all the electrons."}, "notes": ["A Bader charge is not an oxidation state: in a salt it's usually smaller, and in an alloy it also counts how the atoms share the space.", "Our own script averages the atoms' charges, and gives any maximum of the density on a bond between two like atoms of a non-metal or metalloid to those atoms.", "The remaining notes are on the crystal's structure and ground state.", "A partly filled 5f shell has several states in r²SCAN, and a calculation can end in one that is up to 0.1 eV per atom above the lowest, with another gap and another ranking of the magnetic orders.", "The ground state's moments on uranium are the spins alone, without the orbital moments that spin–orbit coupling brings. The real moments on uranium, and their order, may be quite different, or they may vanish.", "r²SCAN puts the filled 5f levels of uranium too high and the empty ones too low, so the real gap may be much wider than r²SCAN's.", "r²SCAN+rVV10 can choose the wrong magnetic order, or give one to a crystal that really has none."], "values": {"mean_charges_e": {"Cs": 0.85, "U": 2.17, "S": -1.15, "Cl": -0.78}, "mean_basin_volumes_Å3": {"Cs": 38.6, "U": 19.5, "S": 31.4, "Cl": 36.7}}, "structure": {"cell": {"a": 5.291, "c": 17.426}, "sites": [["Cs", "4e", 0, 0, 0.358], ["U", "2a", 0, 0, 0], ["S", "4c", 0, 0.5, 0], ["Cl", "4e", 0, 0, 0.1588]], "relaxed_in": "r²SCAN+rVV10", "starting_structure": "a calculated one from the Alexandria database"}, "ground_state": {"method": "r²SCAN+rVV10", "program": "our DFT code", "energy_above_hull_meV_per_atom": null, "magnetic_order": "antiferromagnetic"}, "notes_on_the_results": {"notes": ["The basins leave out 5% of the cell, where the density is under 0.001 electrons per bohr³.", "The remaining notes are on the crystal's structure and ground state.", "The f electrons can settle in several states here, and a plain start needn't reach the lowest. So after a first relaxation and search of the magnetic orders, our DFT code searched for it, on coarse settings and with no symmetry imposed. The r²SCAN+rVV10 structure and order were then found again, starting from that search's orbitals, which may have less symmetry than the structure that is given. A lower state may still exist, as in a larger cell. The crystal isn't compared with competing phases, since their orbitals weren't searched in that way. The ground state wasn't run with spin–orbit coupling, since such a run can't be started from chosen orbitals here."]}, "run_times": {"this_property": ["Our DFT code, r²SCAN+rVV10 single point with Bader charges (14 atoms, 96 k-points, spin-polarised): 5.7 min on 4 vCPUs (Intel Xeon)."]}}